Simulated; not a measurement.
{"formula": "NaSr2CrF8", "space_group": "P2_1/c", "property": "magnetic ground state among collinear orders", "method": {"name": "r²SCAN+U (U = 1 eV on Cr)", "program": "dft", "known_error": "On oxides and halides with a U in our tests, it told rightly whether a magnet has a net moment or is an antiferromagnet in 158 of 184, missed measured ordered moments by 0.3 μB on average, and gave an order to 10 of 11 that really have none. Its competing phases and elements may have used any of our builds. Put on one zero, their energies agreed within 0.13 meV per atom in nine of ten, but about one magnetic run in fifty ended in another state."}, "notes": ["The moments are spins alone, and a site's is that within a sphere whose radius is about 0.4 of its atom's shortest bond.", "In our tests on five chlorides and bromides, the gap in r²SCAN with a U was up to 1.5 eV too narrow. We have tested no fluoride, whose gap may be several eV too narrow."], "caution": "Some of these results are doubtful; see the notes after them.", "values": {"magnetic_order": "ferromagnetic", "kind_of_order_is_decided_in_this_method": false, "net_moment_μB_per_formula_unit": 3.0, "magnetisation_T": 0.21, "site_moments_μB": {"Cr": 2.39}}, "structure": {"cell": {"a": 7.721, "b": 6.271, "c": 14.796, "beta": 112.21}, "sites": [["Na", "4e", 0.1392, 0.168, 0.4403], ["Sr", "4e", 0.0983, 0.2197, 0.1977], ["Sr", "4e", 0.4158, 0.6517, 0.356], ["Cr", "4e", 0.3059, 0.7195, 0.0975], ["F", "4e", 0.0807, 0.6951, 0.9844], ["F", "4e", 0.1449, 0.0582, 0.8449], ["F", "4e", 0.1735, 0.6224, 0.1778], ["F", "4e", 0.1861, 0.5578, 0.8271], ["F", "4e", 0.2529, 0.0134, 0.1098], ["F", "4e", 0.3547, 0.0709, 0.5828], ["F", "4e", 0.4534, 0.6874, 0.5282], ["F", "4e", 0.4719, 0.2375, 0.784]], "relaxed_in": "r²SCAN+U (U = 1 eV on Cr)", "starting_structure": "a measured one from the Crystallography Open Database"}, "ground_state": {"method": "r²SCAN+U", "program": "dft", "energy_above_hull_meV_per_atom": 0}, "notes_on_the_results": {"notes": ["The lowest orders that were compared lie within 1 meV per magnetic atom of each other, so in this method the crystal would order only below about 10 K, if at all, unless other pairs of spins couple more strongly.", "The magnetic order is undecided, since the lowest states are too close to rank with confidence. One of them has opposed spins and no net moment, and the values are for another.", "This is the lowest state found from 14 collinear starts. The gap depends on the order: in r²SCAN+U and on the same k-points, another state, with opposed spins and no net moment, has a gap that is 0.07 eV wider."]}}